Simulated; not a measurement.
{"formula": "C25H32N2O7", "space_group": "P1", "property": "refractive index and optical absorption", "method": {"name": "r²SCAN+rVV10 by independent particles, moved to HSE06's gap, without excitons, local fields, phonons or spin–orbit coupling", "program": "dft", "known_error": "In our tests on three crystals of molecules or rare-gas atoms the refractive index was 6 to 9% too high, partly because their relaxed cells are denser than the measured ones."}, "notes": ["The onsets rest on HSE06's gap, which is too narrow in such crystals, and leave out excitons, which lower a real edge and so take back much of that error, or reverse it. In our two tests, that gap lay 0.3 and 0.4 eV above the measured edge of absorption.", "Coordinates of k are in the reciprocal axes of the conventional cell.", "The remaining notes are on the crystal's structure and ground state.", "In a crystal of molecules, the gap in r²SCAN+rVV10 was typically 35 to 45% narrower than by G₀W₀ in our tests."], "structure": {"cell": {"a": 5.951, "b": 9.437, "c": 10.914, "alpha": 88.23, "beta": 74.24, "gamma": 77.4}, "sites": [["C", "1a", 0, 0, 0], ["C", "1a", 0.0095, 0.0626, 0.8684], ["C", "1a", 0.0316, 0.1254, 0.1894], ["C", "1a", 0.0454, 0.2751, 0.3649], ["C", "1a", 0.104, 0.6239, 0.9582], ["C", "1a", 0.2088, 0.4708, 0.9966], ["C", "1a", 0.233, 0.4178, 0.6711], ["C", "1a", 0.2613, 0.7946, 0.5684], ["C", "1a", 0.3002, 0.4757, 0.7803], ["C", "1a", 0.3166, 0.2508, 0.3282], ["C", "1a", 0.3044, 0.7428, 0.4446], ["C", "1a", 0.4313, 0.8542, 0.6023], ["C", "1a", 0.5164, 0.7505, 0.3529], ["C", "1a", 0.5586, 0.4922, 0.7436], ["C", "1a", 0.5555, 0.6925, 0.2206], ["C", "1a", 0.6017, 0.0743, 0.9756], ["C", "1a", 0.6411, 0.8638, 0.5109], ["C", "1a", 0.6838, 0.813, 0.3864], ["C", "1a", 0.7363, 0.8224, 0.9778], ["C", "1a", 0.7521, 0.9574, 0.04], ["C", "1a", 0.7736, 0.174, 0.9156], ["C", "1a", 0.8131, 0.2445, 0.0295], ["C", "1a", 0.8342, 0.6733, 0.0175], ["C", "1a", 0.9277, 0.4337, 0.3991], ["C", "1a", 0.952, 0.176, 0.4697], ["H", "1a", 0.0415, 0.0629, 0.4464], ["H", "1a", 0.0432, 0.4169, 0.6997], ["H", "1a", 0.0831, 0.4305, 0.0744], ["H", "1a", 0.1639, 0.1109, 0.832], ["H", "1a", 0.1525, 0.9198, 0.012], ["H", "1a", 0.0987, 0.7843, 0.6396], ["H", "1a", 0.1969, 0.7027, 0.9828], ["H", "1a", 0.1727, 0.6949, 0.4187], ["H", "1a", 0.2707, 0.4863, 0.589], ["H", "1a", 0.3376, 0.3074, 0.6452], ["H", "1a", 0.3757, 0.4673, 0.0216], ["H", "1a", 0.3713, 0.2829, 0.4091], ["H", "1a", 0.3803, 0.3176, 0.2483], ["H", "1a", 0.4009, 0.1366, 0.3047], ["H", "1a", 0.4046, 0.8893, 0.6997], ["H", "1a", 0.4315, 0.1335, 0.0363], ["H", "1a", 0.4402, 0.7684, 0.1729], ["H", "1a", 0.5048, 0.5871, 0.2232], ["H", "1a", 0.5794, 0.5784, 0.6753], ["H", "1a", 0.6116, 0.5207, 0.8262], ["H", "1a", 0.6768, 0.391, 0.6992], ["H", "1a", 0.6868, 0.955, 0.1434], ["H", "1a", 0.7086, 0.2521, 0.8515], ["H", "1a", 0.7469, 0.5942, 0.9886], ["H", "1a", 0.7744, 0.9094, 0.537], ["H", "1a", 0.7332, 0.4504, 0.4217], ["H", "1a", 0.7593, 0.1875, 0.4868], ["H", "1a", 0.8489, 0.8198, 0.3159], ["H", "1a", 0.9864, 0.2074, 0.5574], ["H", "1a", 0.9738, 0.4677, 0.482], ["H", "1a", 1.0019, 0.9837, 0.7996], ["H", "1a", 0.9857, 0.5023, 0.3196], ["O", "1a", 0.1402, 0.012, 0.2207], ["O", "1a", 0.1439, 0.613, 0.8243], ["O", "1a", 0.251, 0.3829, 0.885], ["O", "1a", 0.5514, 0.9953, 0.8777], ["O", "1a", 0.7239, 0.3657, 0.0747], ["O", "1a", 0.7998, 0.6761, 0.1511], ["O", "1a", 0.9669, 0.2531, 0.2498], ["N", "1a", 0.6257, 0.8448, 0.8914], ["N", "1a", 0.9646, 0.1336, 0.0759]], "relaxed_in": "r²SCAN+rVV10", "starting_structure": "a measured one from the Crystallography Open Database"}, "values": {"refractive_index_at_long_wavelengths": 1.64, "electronic_permittivity": 2.67, "refractive_index_at_589_nm": 1.66, "refractive_index_at_589_nm_by_polarisation": {"at 48° from b": 1.62, "at 49° from b": 1.64, "at 23° from c": 1.71}, "birefringence_at_long_wavelengths": 0.08, "birefringence_at_589_nm": 0.087, "abbe_number": 40, "onset_of_direct_absorption_at_1_per_μm_eV": 5.14, "onset_above_band_gap_eV": 0.0, "onset_of_direct_absorption_at_10_per_μm_eV": 5.31, "direct_absorption_at_589_nm_per_μm": 0, "efficiency_of_an_ideal_solar_cell_0.5_μm_thick_by_direct_absorption_percent": 0.0}, "ground_state": {"method": "r²SCAN+rVV10", "program": "dft", "energy_above_hull_meV_per_atom": 208, "magnetic_order": "none"}, "notes_on_the_results": {"notes": ["Every transition is moved up by 0.94 eV, which makes the least direct gap 5.14 eV, as in HSE06. That is also its band gap.", "The transition across r²SCAN+rVV10's least direct gap, at the zone-boundary point k = (0, 0.5, −0.5), is weak: its Kane energy 2|p|²/m is 0.04 eV, as a mean over polarisations. The first transition at that point whose mean Kane energy is 1 eV or more lies 0.93 eV higher.", "Some polarisation reaches 1 per μm at 5.14 eV, and at 5.33 eV all of them do, a spread of 0.19 eV. The first polarisation lies at 37° from b and the last at 20° from a, 71° apart. In between, the strongest absorption falls back to 0.79 per μm, at 5.24 eV.", "Up to 12 eV, the mean ε₂, smoothed by 0.1 eV, has 5 peaks, of which the lowest in energy and the most prominent are 1.1 at 5.4 eV, 3.1 at 6.3 eV, 0.85 at 6.9 eV and 1.1 at 9.0 eV.", "The remaining notes are on the crystal's structure and ground state.", "Its volume ends 6% smaller than in the measured structure from which it began. The calculation leaves out thermal and zero-point expansion."]}, "run_times": {"this_property": ["HSE06 single point with band energies (66 atoms, 12 k-points, bands at 4 k-points): 24 s on 32 vCPUs (AMD EPYC).", "r²SCAN+rVV10 single point with independent-particle optics (66 atoms, 36 k-points, 240 bands, k·p interpolation between the k-points): 61 s on 16 vCPUs (AMD EPYC).", "r²SCAN+rVV10 single point with independent-particle optics (66 atoms, 36 k-points, 1 k-point for the optics, 96 empty bands): 66 s on 16 vCPUs (AMD EPYC).", "Together these used 47 vCPU-minutes."]}}